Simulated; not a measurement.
{"formula": "InNbO4", "space_group": "C2/m", "property": "point defect", "of": {"defect": "Sn on In's site"}, "method": {"name": "HSE06 supercell at one k-point, with the atoms held where r²SCAN left them after a search in PBEsol, and corrected for its size", "program": "VASP 6.6.1, with our DFT code for the band gap and the permittivities, and pydefect 0.10.1 for the correction"}, "notes": ["Charges from +1 to −1 were calculated, in a supercell of 72 atoms whose images lie 9.9 Å apart. There, at one mean-value k-point, away from Γ, VASP relaxed eleven defect structures with PBEsol, and then, with r²SCAN, the best at each charge that the defect held. A relaxation stops, often at its first step in the second functional, once it is predicted to gain under 4 meV more in the first or 8 meV in the second, and that gain is counted. One that runs out of steps may have up to 50 meV left. The size correction (after Kumagai and Oba) uses a static permittivity of 11 to 32 by axis.", "Only the nearest neighbours are listed, so longer bonds may be left out.", "In such a compound of Nb, HSE06's gap may be too wide as well as too narrow, and the levels' depths err with it.", "The remaining notes are on the crystal's structure and ground state.", "In a wide-gap oxide of Ti, V, Nb, Ta, Mo or W, the gap in r²SCAN is typically 0 to 15% below the measured edge of absorption, by our tests."], "caution": "Some of these results are doubtful; see the notes after them.", "values": {"host_band_gap_eV": 5.05, "stable_charges": null, "transition_levels": [{"charges": "+1/-1", "above_valence_band_eV": null, "below_conduction_band_eV": null}]}, "structure": {"cell": {"a": 13.252, "b": 3.89, "c": 6.967, "beta": 107.35}, "sites": [["In", "4i", 0.1942, 0, 0.2986], ["Nb", "4i", 0.0985, 0, 0.7177], ["O", "4i", 0.0502, 0, 0.3695], ["O", "4i", 0.1312, 0, 0.9877], ["O", "4i", 0.2468, 0, 0.6472], ["O", "4i", 0.3731, 0, 0.3051]], "relaxed_in": "r²SCAN", "starting_structure": "a calculated one from the Open Quantum Materials Database"}, "ground_state": {"method": "r²SCAN", "program": "our DFT code", "energy_above_hull_meV_per_atom": 45, "magnetic_order": "none"}, "notes_on_the_results": {"notes": ["VASP then ran HSE06 on four of the defect's structures and on the perfect cell, with the atoms held. Those are the states that were stable in r²SCAN or might become so, and the hybrid hasn't tested any other charge. The valence-band top is the perfect cell's highest level, moved by r²SCAN's step from its k-point to the true top, and the gap of 5.1 eV is HSE06's by our DFT code.", "The study in r²SCAN has these doubts. At a charge of −1, but for the move of the conduction-band bottom to HSE06's, electrons are bound hardly more deeply than in the perfect crystal, if at all, and may lie on the host. So that charge isn't counted. Whether a charge more negative than +1 is stable isn't known, since that turns on an energy that this method can't give. The hybrid ran only on its structures, so a level beside a charge of −1 isn't settled here either.", "As the Fermi level rises through the gap, the defect's charge seems to go from +1 to −1. (+1/−1) isn't settled, and came out 4.25 eV above the valence-band top and 0.80 eV below the conduction-band bottom. It takes more than one electron at once (negative U), and there the charge 0 lies 0.19 eV higher.", "Counting from the valence-band top, the study from r²SCAN's energies, in the same gap, has (+1/−1) at 4.23 eV. Not all of that study's levels are settled.", "At a charge of +1, it has 6 O at 2.01 to 2.18 Å, where In had 6 O at 2.08 to 2.36 Å. At a charge of −1, it has 4 O at 2.16 to 2.31 Å, where In had 6 O at 2.08 to 2.36 Å (of which 2 O are now 2.65 to 2.71 Å away), and lies 0.3 Å off the site.", "The remaining notes are on the crystal's structure and ground state.", "The crystal lies 45 meV per atom above another structure of this formula, a measured one (COD 1524100) in space group P2/c."], "on_the_method": {"known_error": "Twenty donors' levels were 0.13 eV from measured ones on average, but the eight deeper than 0.1 eV were 0.3 off and the worst 1.2."}}, "run_times": {"this_property": ["Our DFT code, r²SCAN single point (12 atoms, 72 k-points): 7 s on 4 vCPUs (Intel Xeon).", "Our DFT code, HSE06 single point with band energies (12 atoms, 36 k-points, bands at 5 k-points): 40 s on 16 vCPUs (Intel Xeon).", "Our DFT code, r²SCAN single point with band energies (12 atoms, 135 k-points, bands at 4 k-points): 13 s on 4 vCPUs (Intel Xeon).", "Our DFT code, r²SCAN DFPT Γ-point phonons, permittivity and Born charges with their ground state (12 atoms, 72 k-points, further k-points of its own for the field's response): 22 s on 16 vCPUs (AMD EPYC).", "pydefect, finite-size charge corrections, 22 runs: 2 to 3 s each on 4 vCPUs, summing to 54 s.", "Its runs, timed or not, include those on the perfect crystal, and the semilocal search for the defect's structures."]}}